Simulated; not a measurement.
{"formula": "Ti6CN2", "space_group": "P4_2/mnm", "property": "optical response and colour of a metal", "method": {"name": "r²SCAN", "program": "dft", "known_error": "In our tests on 21 metals, its reflectance near 633 nm missed the measured one by 4 percentage points in the median, but by 19 to 28 in copper, TiN and AuAl₂, and in an earlier test by 38 in VN."}, "notes": ["The spectrum is that of independent particles, without local fields or spin–orbit coupling. The free electrons' damping isn't calculated, but taken as 0.1 eV. The transitions between bands are smeared by 0.1 eV, and their lifetimes, which would smooth peaks and dips, are left out.", "A reflectance is a flat surface's at normal incidence, and the colour is that of its mirror reflection in daylight. They and ε are means over polarisations. The film is free-standing and has that mean ε, and the sunlight is AM1.5G. The sphere is far smaller than the wavelength, and a value for a range is a mean over photon energy.", "The lowest plasmon is taken as the first energy at which ε₁ rises through zero with an ε₂ under 2, or under 5 if that zero is sharp. The strongest peak of energy loss can lie far higher. Over 8 eV ε₁ often grazes zero, so the plasmon can be many eV wide, and another zero could have counted. Its energy hasn't been tested against measurement."], "structure": {"cell": {"a": 4.958, "c": 9.179}, "sites": [["Ti", "4f", 0.2983, 0.2983, 0], ["Ti", "8j", 0.2972, 0.2972, 0.3302], ["C", "2a", 0, 0, 0], ["N", "4e", 0, 0, 0.3344]], "relaxed_in": "r²SCAN", "starting_structure": "a calculated one from the Alexandria database"}, "values": {"unscreened_plasma_energy_of_free_electrons_eV": 3.38, "least_unscreened_plasma_energy_over_polarisations_eV": 3.04, "polarisation_of_plasmon_and_onset": "along c", "lowest_plasmon_eV": 13.45, "interband_onset_eV": null, "reflectance_percent": {"450 nm": 46, "550 nm": 47, "633 nm": 47, "650 nm": 47}, "permittivity_at_633_nm": {"ε1": 4.5, "ε2": 17}, "interband_ε2": {"0.5 eV": 30, "0.75 eV": 24, "1 eV": 23, "1.25 eV": 21, "1.5 eV": 19, "2 eV": 16, "3 eV": 14, "5 eV": 7.9}, "colour_CIELAB": {"L*": 74, "a*": -1, "b*": 1, "C*": 1}, "sunlight_absorbed_by_an_opaque_piece_percent": 49, "daylight_through_a_10_nm_film_percent": 26, "width_of_hyperbolic_range_eV": 0.0, "absorption_of_a_small_sphere_in_water_um2_per_um3": {"400 to 700 nm": 15, "700 to 1350 nm": 6.4}, "mean_interband_ε2_from_800_to_2500_nm": 23}, "ground_state": {"method": "r²SCAN", "program": "dft", "energy_above_hull_meV_per_atom": 0, "magnetic_order": "none"}, "notes_on_the_results": {"notes": ["The free electrons' plasma energy is 3.38 eV (3.0 across c and 4.0 along c). The plasmon is given for light polarised along c, where the crystal conducts best. That polarisation's ε₁ first rises through zero at 1.49 eV, but with an ε₂ of 14 that is too damped to count as a plasmon. The lowest zero that is sharp, or has little loss, is the plasmon at 13.45 eV.", "Up to 8 eV, the mean ε₂ of the transitions between bands has a local peak of 10 at 6.0 eV. For light polarised along c, the ε₂ of the transitions between bands is already over 1 at 0.3 eV, the lowest energy that is looked at, so no onset is given. A clear window, in which it stays under 1 just above the plasmon, is looked for only where the plasmon lies under 5 eV.", "At 633 nm, depending on the polarisation, it reflects 49% across c and 42% along c, a contrast of 6 points by the unrounded values.", "The absorption of a small sphere of it in water has no strong, clear peak between 0.5 and 5 eV, but rises to 47 μm² per μm³ by 5 eV. The sphere's plasmon needs ε₁ near −3.5 and a small ε₂.", "From 0.63 eV to 1.48 eV, ε₁ is negative for one polarisation and positive for another, and that is the widest of several such stretches. But to count as hyperbolic it has to be larger in size than ε₂ in both, and no such range is 0.05 eV wide. Within that stretch it comes nearest at 0.92 eV, where ε is 9.8 + 27i across c and −14 + 18i along c."]}, "run_times": {"this_property": ["r²SCAN single point with independent-particle optics (18 atoms, 294 k-points, 132 empty bands): 61 min on 4 vCPUs (AMD EPYC)."]}}